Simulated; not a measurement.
{"material": "La2C3", "space_group": "I-43d (220)", "method": "Plane-wave PAW DFT in our DFT code, on a perfect, fully ordered crystal, which may really be disordered, or stable only at another pressure or temperature. The main method, r²SCAN, relaxed it at 0 K within its space group, and searched its primitive cell for a lower electronic or magnetic state. Its Fermi surface is in r²SCAN, PBEsol, LAK (the meta-GGA of Lebeda, Aschebrock and Kümmel), HSE06 and r²SCAN with spin–orbit coupling, all from that structure and any moments, with no further search. Spin–orbit coupling is left out unless it's named. The interpolated bands were cut into sheets at a row of energies, for a thermal mean at 295 K, and Chambers's formula was summed over the electrons' semiclassical orbits on them, without magnetic breakdown. Except in any section on phonons, the scattering isn't calculated. Every state is assumed to have either the same mean free path λ or the same relaxation time, whose size then cancels from the weak-field Hall coefficient. In r²SCAN, PBEsol, LAK, HSE06 and r²SCAN with spin–orbit coupling the sheets are the program's coarser ones, since the run with the usual ones failed. The Hall tensors for assumed scattering in r²SCAN, PBEsol, LAK, HSE06 and r²SCAN with spin–orbit coupling, at 295 K, and any bands' parts of them, come instead from further runs, in which our own code summed the weak-field limit of Chambers's formula over the sheets' triangles, with no orbits. Those sheets were cut at the usual accuracy. In LAK that sum took a denser row of energies, since its terms change sharply with energy.", "definitions": "The Hall tensor R is that of E = (R B) × J, and is negative for electrons. Its mean is a third of its trace. The Hall density is 1/|eR|, from that mean, and counts the carriers only for a single round pocket. ρλ is the resistivity times an equal path, and its mean is that of the mean conductivity. The Hall mobility is the size of the mean R over the mean resistivity, so in an anisotropic metal it mixes directions. It's left out where the anisotropy is extreme, or puts it above the mobility for every choice of axes. The ballistic conductance is per area of the named plane. x lies along a, y in the plane of a and b, and z at right angles to both.", "tests": "Our tests, as shares of a Hall tensor's largest component (or of 0.5e-10 m³/C, if that is more), for assumed scattering: in the main method, finer meshes and sheets moved about 4,000 metals' tensors at 0 K by a median 0.3%, about one in 100 by over 10%, and the worst by 56%. Our own sum over the triangles stands in for the orbits where the usual sheets failed, where ρλ differs over tenfold between directions, or where the tensors at 0 and 295 K lie very far apart. In PBEsol, VASP with BoltzTraP2 repeated 131 cells of up to 8 atoms within a median 2.5% for equal paths and 5% for equal times, though a tenth were over about 20% off, and the worst 73%. The finer settings moved the mean transverse magnetoresistance at 100 T nm by a median 0.3% of itself and up to 20%, where it's over 0.001%. HSE06's k-mesh is twice as coarse as the others', and neither it nor the phonons' meshes were tested.", "lab_check": "Our Hall coefficients missed their lab check, which was fixed beforehand for equal paths. In 15 nonmagnetic compounds at room temperature, two of them silicides and none an aluminide, the main method's differed from the measured ones by a median 59%, with one sign wrong, and 5 of 14 elements' signs were wrong too. For equal times the compounds' differed by 57%, with no sign wrong. With the phonons' own scattering they differed by 39%, with no sign wrong, in the 14 that gave a value. Most of the measurements are of films or were read off figures, and three doubtful ones were left out. Other studies of three of our worst misses, which we looked for only afterwards, differ from those used by up to tenfold and lie nearer to ours, so these figures may overstate our errors up to twofold.", "doubts": ["Some of these results are doubtful; see the notes after them."], "with_the_phonons'_scattering": "Its phonons weren't calculated, so its stability is unchecked too.", "Hall_coefficient_at_295_K_for_assumed_scattering_1e-10_m3_C": {"r²SCAN": {"equal_mean_free_paths": -2.89, "equal_relaxation_times": -6.46}, "PBEsol": {"equal_mean_free_paths": -4.09, "equal_relaxation_times": -14.1}, "LAK": {"equal_mean_free_paths": -0.573, "equal_relaxation_times": -3.43}, "HSE06": {"equal_mean_free_paths": 4.06, "equal_relaxation_times": 0.947}, "r²SCAN with spin–orbit coupling": {"equal_mean_free_paths": -3.55, "equal_relaxation_times": -7.67}}, "its_mean_for_equal_paths": {"sign": "The methods disagree on its sign.", "range_across_methods_1e-10_m3_C": 8.15, "as_percent_of_their_mean_size": 270.0}, "from_that_mean": {"r²SCAN": {"sign": "as of electrons", "Hall_density_1e22_per_cm3": 2.16, "Hall_density_per_atom": 0.372, "Hall_mobility_for_each_nm_of_path_cm2_V_s": 0.633}, "PBEsol": {"sign": "as of electrons", "Hall_density_1e22_per_cm3": 1.52, "Hall_density_per_atom": 0.263, "Hall_mobility_for_each_nm_of_path_cm2_V_s": 0.946}, "LAK": {"sign": "as of electrons", "Hall_density_1e22_per_cm3": 10.9, "Hall_density_per_atom": 1.88, "Hall_mobility_for_each_nm_of_path_cm2_V_s": 0.112}, "HSE06": {"sign": "as of holes", "Hall_density_1e22_per_cm3": 1.54, "Hall_density_per_atom": 0.265, "Hall_mobility_for_each_nm_of_path_cm2_V_s": 0.664}, "r²SCAN with spin–orbit coupling": {"sign": "as of electrons", "Hall_density_1e22_per_cm3": 1.76, "Hall_density_per_atom": 0.303, "Hall_mobility_for_each_nm_of_path_cm2_V_s": 0.698}}, "by_band_in_r²SCAN_for_equal_paths": {"about": "The bands near the Fermi level, upwards in energy, but for those with next to no part. Two that a screw axis sticks together on a face of the zone count as one.", "bands": [{"percent_of_the_conductivity": 0.3, "part_of_the_mean_Hall_coefficient_1e-10_m3_C": 0.417}, {"percent_of_the_conductivity": 14.3, "part_of_the_mean_Hall_coefficient_1e-10_m3_C": 5.74}, {"percent_of_the_conductivity": 28.9, "part_of_the_mean_Hall_coefficient_1e-10_m3_C": 6.84}, {"percent_of_the_conductivity": 54.6, "part_of_the_mean_Hall_coefficient_1e-10_m3_C": -13.6}, {"percent_of_the_conductivity": 1.8, "part_of_the_mean_Hall_coefficient_1e-10_m3_C": -2.31}, {"percent_of_the_conductivity": 0.0, "part_of_the_mean_Hall_coefficient_1e-10_m3_C": -0.007}]}, "magnetoresistance": {"about": "The rise of the resistivity in a field, in % and to no finer than 0.001, for equal paths. It depends only on the field times the path. A mean is over fields and currents along x, y and z. These values have no lab check.", "transverse_mean": {"r²SCAN": {"100 T nm": 3.3, "1000 T nm": 78.0}, "PBEsol": {"100 T nm": 3.5, "1000 T nm": 84.0}, "LAK": {"100 T nm": 3.1, "1000 T nm": 76.0}, "HSE06": {"100 T nm": 3.3, "1000 T nm": 89.0}, "r²SCAN with spin–orbit coupling": {"100 T nm": 3.1, "1000 T nm": 82.0}}, "longitudinal_mean": {"r²SCAN": {"100 T nm": 1.4, "1000 T nm": 20.0}, "PBEsol": {"100 T nm": 1.3, "1000 T nm": 21.0}, "LAK": {"100 T nm": 1.4, "1000 T nm": 19.0}, "HSE06": {"100 T nm": 1.4, "1000 T nm": 15.0}, "r²SCAN with spin–orbit coupling": {"100 T nm": 1.5, "1000 T nm": 22.0}}}, "Fermi_surface": {"r²SCAN": {"rho_lambda_1e-16_ohm_m2": 45.6, "mean_speed_1e5_m_s": 1.7, "ballistic_conductance_1e15_S_m2": {"(001)": 0.163, "(110)": 0.163, "(111)": 0.164}}, "PBEsol": {"rho_lambda_1e-16_ohm_m2": 43.3, "mean_speed_1e5_m_s": 1.65, "ballistic_conductance_1e15_S_m2": {"(001)": 0.171, "(110)": 0.173, "(111)": 0.173}}, "LAK": {"rho_lambda_1e-16_ohm_m2": 51.1, "mean_speed_1e5_m_s": 1.71, "ballistic_conductance_1e15_S_m2": {"(001)": 0.147, "(110)": 0.146, "(111)": 0.146}}, "HSE06": {"rho_lambda_1e-16_ohm_m2": 61.2, "mean_speed_1e5_m_s": 2.12, "ballistic_conductance_1e15_S_m2": {"(001)": 0.122, "(110)": 0.121, "(111)": 0.123}}, "r²SCAN with spin–orbit coupling": {"rho_lambda_1e-16_ohm_m2": 50.9, "mean_speed_1e5_m_s": 1.61, "ballistic_conductance_1e15_S_m2": {"(001)": 0.148, "(110)": 0.146, "(111)": 0.147}}}, "at_0_K": {"Hall_coefficient_1e-10_m3_C": {"r²SCAN": {"equal_mean_free_paths": -4.83, "equal_relaxation_times": -8.45}, "PBEsol": {"equal_mean_free_paths": -3.78, "equal_relaxation_times": -19.8}, "LAK": {"equal_mean_free_paths": -2.86, "equal_relaxation_times": -3.58}, "HSE06": {"equal_mean_free_paths": 1.5, "equal_relaxation_times": 2.23}, "r²SCAN with spin–orbit coupling": {"equal_mean_free_paths": -12.3, "equal_relaxation_times": -12.9}}, "largest_change_of_a_component_with_finer_meshes_and_sheets_in_r²SCAN": {"equal_mean_free_paths": {"1e-10_m3_C": 0.002, "percent_of_the_largest_component": 0.0}, "equal_relaxation_times": {"1e-10_m3_C": 0.023, "percent_of_the_largest_component": 0.3}}}, "copper_calculated_likewise": {"Hall_coefficient_at_295_K_1e-10_m3_C": {"with_the_phonons'_scattering": {"r²SCAN": -0.399, "PBEsol": -0.389, "RPBE": -0.477}, "equal_mean_free_paths": {"r²SCAN": -0.357, "PBEsol": -0.358, "LAK": -0.35, "HSE06": -0.375}, "equal_relaxation_times": {"r²SCAN": -0.452, "PBEsol": -0.453, "LAK": -0.444, "HSE06": -0.472}}, "transverse_magnetoresistance_at_100_T_nm_percent": {"r²SCAN": 0.027, "PBEsol": 0.027, "LAK": 0.027, "HSE06": 0.028}}, "structure_in_r²SCAN": {"conventional_cell": {"lengths_A": [8.8358, 8.8358, 8.8358], "angles_deg": [90.0, 90.0, 90.0]}, "primitive_vectors_A": [[-4.4179, 4.4179, 4.4179], [4.4179, -4.4179, 4.4179], [4.4179, 4.4179, -4.4179]], "fractional_sites": [["La", 0.1042, 0.1042, 0.1042], ["La", 0.5, 0.0, 0.3958], ["La", 0.0, 0.3958, 0.5], ["La", 0.3958, 0.5, 0.0], ["La", 0.6042, 0.6042, 0.6042], ["La", 0.5, 0.0, 0.8958], ["La", 0.8958, 0.5, 0.0], ["La", 0.0, 0.8958, 0.5], ["C", 0.25, 0.5504, 0.3004], ["C", 0.75, 0.9496, 0.1996], ["C", 0.3004, 0.25, 0.5504], ["C", 0.1996, 0.75, 0.9496], ["C", 0.5504, 0.3004, 0.25], ["C", 0.9496, 0.1996, 0.75], ["C", 0.0504, 0.75, 0.8004], ["C", 0.4496, 0.25, 0.6996], ["C", 0.75, 0.8004, 0.0504], ["C", 0.25, 0.6996, 0.4496], ["C", 0.8004, 0.0504, 0.75], ["C", 0.6996, 0.4496, 0.25]]}, "notes_on_the_results": {"doubts": ["In HSE06 the program warned of a possible lower state, with a gap or unpaired spins, though true metals can get that warning too. None was searched for.", "In r²SCAN its bands' parts of the mean Hall coefficient for equal paths nearly cancel, so unequal scattering could change even its sign.", "In PBEsol and HSE06 the Hall tensor's terms change sharply with energy, which our row of energies may not resolve, so at 295 K it may be 10% off or more."]}, "run_times": ["r²SCAN relaxation of the crystal, with a search for lower electronic states, in our DFT code (20 atoms): 195 s on 32 vCPUs (Intel Xeon).", "r²SCAN Fermi sheets at 295 K, with their orbits in a magnetic field, in our DFT code, in which at least one calculation stopped for want of memory: 96 s on 16 vCPUs (Intel Xeon).", "r²SCAN Fermi sheets at 295 K, with their orbits in a magnetic field, in our DFT code (20 atoms): 115 s on 16 vCPUs (Intel Xeon).", "r²SCAN Fermi sheets at 0 K, with their orbits in a magnetic field, in our DFT code, 2 runs (20 atoms): 33 to 85 s each on 16 vCPUs (Intel Xeon).", "PBEsol Fermi sheets at 295 K, with their orbits in a magnetic field, in our DFT code, in which at least one calculation stopped for want of memory: 308 s on 16 vCPUs (Intel Xeon).", "PBEsol Fermi sheets at 295 K, with their orbits in a magnetic field, in our DFT code (20 atoms): 42 s on 16 vCPUs (Intel Xeon).", "PBEsol Fermi sheets at 0 K, with their orbits in a magnetic field, in our DFT code (20 atoms): 30 s on 16 vCPUs (AMD EPYC).", "LAK Fermi sheets at 295 K, with their orbits in a magnetic field, in our DFT code, in which at least one calculation stopped for want of memory: 176 s on 16 vCPUs (AMD EPYC).", "LAK Fermi sheets at 295 K, with their orbits in a magnetic field, in our DFT code (20 atoms): 62 s on 16 vCPUs (AMD EPYC).", "LAK Fermi sheets at 0 K, with their orbits in a magnetic field, in our DFT code (20 atoms): 52 s on 16 vCPUs (AMD EPYC).", "HSE06 Fermi sheets at 295 K, with their orbits in a magnetic field, in our DFT code, in which at least one calculation stopped for want of memory: 285 s on 16 vCPUs (AMD EPYC).", "HSE06 Fermi sheets at 295 K, with their orbits in a magnetic field, in our DFT code (20 atoms): 253 s on 16 vCPUs (Intel Xeon).", "HSE06 Fermi sheets at 0 K, with their orbits in a magnetic field, in our DFT code (20 atoms): 212 s on 16 vCPUs (AMD EPYC).", "r²SCAN with spin–orbit coupling Fermi sheets at 295 K, with their orbits in a magnetic field, in our DFT code, in which at least one calculation stopped for want of memory: 465 s on 16 vCPUs (Intel Xeon).", "r²SCAN with spin–orbit coupling Fermi sheets at 295 K, with their orbits in a magnetic field, in our DFT code (20 atoms): 238 s on 16 vCPUs (AMD EPYC).", "r²SCAN with spin–orbit coupling Fermi sheets at 0 K, with their orbits in a magnetic field, in our DFT code (20 atoms): 141 s on 16 vCPUs (Intel Xeon).", "r²SCAN Fermi sheets at 295 K, for the sum over their triangles, in our DFT code, in which at least one calculation stopped for want of memory: 143 s on 16 vCPUs (AMD EPYC).", "r²SCAN Fermi sheets at 295 K, for the sum over their triangles, in our DFT code (20 atoms): 743 s on 32 vCPUs (Intel Xeon).", "PBEsol Fermi sheets at 295 K, for the sum over their triangles, in our DFT code (20 atoms): 519 s on 16 vCPUs (Intel Xeon).", "LAK Fermi sheets at 295 K, for the sum over their triangles, in our DFT code, 2 runs (20 atoms): 583 to 1,382 s each on 16 vCPUs (Intel Xeon).", "HSE06 Fermi sheets at 295 K, for the sum over their triangles, in our DFT code, in which at least one calculation stopped for want of memory: 333 s on 16 vCPUs (AMD EPYC).", "HSE06 Fermi sheets at 295 K, for the sum over their triangles, in our DFT code (20 atoms): 1,249 s on 32 vCPUs (Intel Xeon).", "r²SCAN with spin–orbit coupling Fermi sheets at 295 K, for the sum over their triangles, in our DFT code, in which at least one calculation stopped for want of memory: 522 s on 16 vCPUs (Intel Xeon).", "r²SCAN with spin–orbit coupling Fermi sheets at 295 K, for the sum over their triangles, in our DFT code (20 atoms): 752 s on 32 vCPUs (AMD EPYC)."]}